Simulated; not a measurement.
{"formula": "Li2SO4·H2O", "space_group": "P2_1", "property": "the band gap in the modified Becke–Johnson potential, a semilocal stand-in for a hybrid", "method": {"name": "the mBJ potential, starting from the crystal as relaxed in r²SCAN", "program": "VASP 6.6.1", "run_in": "mBJ", "in_general": "Tran and Blaha's potential (2009) is made for gaps. It is self-consistent on the ground state's structure and magnetic order, without spin–orbit coupling. In our tests against measured gaps, it erred by 0.2 eV without bias for 29 common s–p semiconductors, where r²SCAN was 0.55 too low. mBJ averaged 0.7 too low for wide-gap insulators, 0.4 for empty d shells and 1.3 for copper(I). Open d shells can be far off. VASP gives the potential and its levels, and our own scripts find the band edges.", "caveats": ["The authors of mBJ fitted its two parameters to the measured band gaps of 23 solids, and this crystal may have been among them."]}, "structure": {"cell": {"a": 5.457, "b": 4.82, "c": 8.134, "beta": 107.05}, "sites": [["Li", "2a", 0.0593, 0, 0.3953], ["Li", "2a", 0.1959, 0.5099, 0.0068], ["H", "2a", 0.4719, 0.8927, 0.3149], ["H", "2a", 0.4931, 0.6348, 0.5485], ["S", "2a", 0.209, 0.0122, 0.7919], ["O", "2a", 0.0645, 0.124, 0.621], ["O", "2a", 0.1028, 0.1331, 0.9244], ["O", "2a", 0.1764, 0.7065, 0.79], ["O", "2a", 0.4138, 0.9645, 0.4088], ["O", "2a", 0.4811, 0.0869, 0.8287]], "relaxed_in": "r²SCAN", "starting_structure": "a measured one from the Crystallography Open Database"}, "values": {"band_gap_in_mBJ_in_eV": 9.34, "excess_of_the_least_direct_gap_over_the_band_gap_in_mBJ_in_eV": 0}, "notes_on_the_results": {"notes": ["Band gap in mBJ, by VASP, on the structure that r²SCAN gave: 9.34 eV, direct, at Γ.", "The potential's strength c, which follows from the cell's mean of |∇ρ|/ρ, is 1.50. Becke and Johnson's own potential has c = 1.", "Band gap in r²SCAN itself, by our DFT code in the ground state: 6.48 eV, direct, at Γ."]}, "run_times": {"this_calculation": ["VASP, mBJ ground state and band-edge search (20 atoms, 48 k-points): 3.6 min on 16 vCPUs (AMD EPYC)."]}}